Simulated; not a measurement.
{"formula": "Pb2(CO3)Br2", "space_group": "P4/mbm", "property": "effective masses", "method": {"name": "r²SCAN without spin–orbit coupling or phonons, as the bare bands' conductivity masses, averaged over each edge's carriers at 300 K", "program": "The DFT code and BoltzTraP2 26.3.1", "known_error": "Without spin–orbit coupling, masses in compounds of Tl, Pb, Bi, Po or At can be far off, and in our tests on two lead chalcogenides were about four times the measured ones or more."}, "notes": ["A carrier's mass is the harmonic mean over directions.", "The distance to the next band is the least at one k-point, among the states within 0.1 eV of the edge.", "Spin–orbit coupling on its heavy atoms can change the masses markedly.", "The remaining notes are on the crystal's structure and ground state.", "The gap in r²SCAN is typically 20 to 30% too narrow, by our tests.", "With spin–orbit coupling a gap in r²SCAN is usually too narrow, so it needn't be nearer the real one than the gap without."], "structure": {"cell": {"a": 8.369, "c": 9.151}, "sites": [["Pb", "8k", 0.162, 0.662, 0.2498], ["C", "4g", 0.3243, 0.8243, 0], ["O", "4g", 0.2139, 0.7139, 0], ["O", "8k", 0.3735, 0.8735, 0.1243], ["Br", "4e", 0, 0, 0.2314], ["Br", "4h", 0.3485, 0.8485, 0.5]], "relaxed_in": "r²SCAN", "starting_structure": "a measured one from the Crystallography Open Database"}, "values": {"electron_mass_mₑ": 0.54, "electron_masses_by_direction_mₑ": {"in the ab plane": 0.54, "along c": 0.53}, "electron_density_of_states_mass_mₑ": 0.53, "effective_density_of_conduction_states_at_300_K_per_cm3": 9.7e+18, "conduction_bottom_at": "Γ", "distance_to_the_next_conduction_band_eV": 0.36, "hole_mass_mₑ": 1.0, "hole_masses_by_direction_mₑ": {"in the ab plane": 2.7, "along c": 0.46}, "hole_density_of_states_mass_mₑ": 1.8, "effective_density_of_valence_states_at_300_K_per_cm3": 6e+19, "valence_top_at": "Γ", "distance_to_the_next_valence_band_eV": 0.0}, "ground_state": {"method": "r²SCAN", "program": "dft", "energy_above_hull_meV_per_atom": 0, "magnetic_order": "none"}, "run_times": {"this_property": ["r²SCAN single point with band energies, 6 runs (32 atoms, 3×3×3 k-mesh): from 10 s (bands at 18 k-points) to 65 s (bands at 320 k-points) on 16 vCPUs (AMD EPYC), summing to 3.6 min.", "BoltzTraP2, band interpolation and Boltzmann transport (32 atoms, 8 bands, 354 irreducible k-points): 10 s on 4 vCPUs (Intel Xeon).", "Together these used 58 vCPU-minutes."]}}